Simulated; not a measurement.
{"formula": "PdAu2Zn", "space_group": "P4/mmm", "property": "electric field gradients and quadrupole couplings", "method": {"name": "r²SCAN", "program": "our DFT code", "known_error": "These runs use's own PAW data, which differ from the ground state's."}, "notes": ["The gradients are for atoms at rest. Vzz is the tensor's principal value of largest size. A coupling is the size of eQVzz/h, for the isotope's tabulated quadrupole moment Q (Stone, IAEA, INDC(NDS)-0833, 2021).", "Spin–orbit coupling is left out, which can move the gradients at and beside Au. In our tests it moved some heavy elements' by next to nothing, and Bi's in Bi₂Se₃ by over half."], "caution": "Some of these results are doubtful; see the notes after them.", "values": {"sites": {"Pd": {"Vzz_1e21_V_per_m2": -5.04, "asymmetry": 0.0, "isotope": "105Pd", "quadrupole_coupling_size_MHz": 80.4, "highest_NQR_line_MHz": 24.1}, "Au": {"Vzz_1e21_V_per_m2": -13.6, "asymmetry": 0.53, "Vzz_axis": "at right angles to c", "isotope": "197Au", "quadrupole_coupling_size_MHz": 180, "highest_NQR_line_MHz": 94.1}, "Zn": {"Vzz_1e21_V_per_m2": 1.06, "asymmetry": 0.0, "isotope": "67Zn", "quadrupole_coupling_size_MHz": 3.12, "highest_NQR_line_MHz": 0.936}}}, "structure": {"cell": {"a": 3.96, "c": 4.032}, "sites": [["Pd", "1a", 0, 0, 0], ["Au", "2e", 0, 0.5, 0.5], ["Zn", "1c", 0.5, 0.5, 0]], "relaxed_in": "r²SCAN", "starting_structure": "a calculated one from the Alexandria database"}, "ground_state": {"method": "r²SCAN", "program": "our DFT code", "energy_above_hull_meV_per_atom": 0, "magnetic_order": "none"}, "notes_on_the_results": {"notes": ["By Löwdin's projections in our DFT code, Au's d orbitals hold 9.76 electrons, and dxy + dx²−y² − (dxz + dyz)/2 − dz² is +0.02, with z along the axis of Vzz. These counts move charge from anions to cations, so they compare only between sites with like neighbours, and to about 0.03 electron. A positive imbalance makes Vzz more positive, but uneven p orbitals, which aren't counted, often outweigh it.", "The gradient at Pd is what is left of large parts that cancel. In our repeats of gradients over 0.3 × 10²¹ V/m² that passed our other checks, our DFT code's and VASP's sizes differed by over a quarter at 3 of 36 sites of Pd.", "The gradient at Au is less sure than the known error says. Those of linear gold(I) were 11 to 38% too small, and those of square-planar gold(III) up to 1.9 mm/s off, most of all where the measured one is near zero.", "At Pd and Zn, a coarser mesh of k-points may change the gradient by up to a quarter, or by 0.04 × 10²¹ V/m² where it is small."]}, "run_times": {"this_property": ["Our DFT code, r²SCAN single point with electric field gradients (4 atoms, 15,200 k-points): 94 s on 4 vCPUs (Intel Xeon).", "Our DFT code, r²SCAN single point with electric field gradients on a coarser k-mesh as a check (4 atoms, 6,300 k-points): 16 s on 4 vCPUs (Intel Xeon).", "Our DFT code, r²SCAN single point (4 atoms, 3,168 k-points): 23 s on 4 vCPUs (AMD EPYC).", "Together these used 8.9 vCPU-minutes."]}}